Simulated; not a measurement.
{"title": "On CoCl₂(10-14) with one added CoCl₂ unit, one Co atom takes 1 DME", "sort": "ligand addition", "process": "A model of a step in thermal atomic layer etching. Materials and reagents are varied systematically, so this pair needn't be a known or workable etch.", "surface": "CoCl₂(10-14) with one added CoCl₂ unit. The reacting atom is the added Co. As prepared it has 4 Cl as neighbours, of which 1 Cl is terminal. But the starting surface here is a rebuilt form that a search found, 0.15 eV below the prepared one in r²SCAN+rVV10, in which the Co atom has moved 2.9 Å and has 4 Cl as neighbours.", "notation": "Each energy is that of its equation's right side less the left, so it's negative where energy is released. What isn't in square brackets is a gas. DME is 1,2-dimethoxyethane.", "series": [{"series": "On chlorides, heavier halides and chlorinated surfaces, a metal atom takes 1 DME", "what_changes": "the surface", "here": "CoCl₂(10-14) with one added CoCl₂ unit"}, {"series": "On CoCl₂(10-14) with one added CoCl₂ unit, one Co atom takes 1 of a neutral base", "what_changes": "the ligand", "here": "DME"}], "method": {"slab": "The slab was cut from the crystal, at r²SCAN+rVV10's lattice, as a stoichiometric and nonpolar one whose ending the learned potential PET-MAD chose. Both its sides were relaxed in r²SCAN+rVV10 before its lowest atoms were held. One formula unit was then put on top, in the lowest place that the potential found, as a model of a rough surface. Its ions start in high spin, all parallel. The searches for lower electronic states keep that order, and no Hubbard U is used. For this record DFT relaxed all but the 18 held atoms of the slab's 75 (Co₂₅Cl₅₀), in a periodic cell of 12.70 by 12.70 Å at 67° (1.49 nm²) that is 30 Å high.", "dft": "Plane-wave PAW DFT in our DFT code, with a cutoff of 570 eV (around which the plane waves fade out), the Γ point alone, Gaussian smearing of 0.02 eV and a dipole correction. Each gas is one molecule in a box, at the same cutoff. Structures were converged on r²SCAN+rVV10's own forces, to 0.03 eV/Å unless a doubt says otherwise, by our optimiser, in which a learned potential only chooses the next point. Each energy is then a single point with a search for lower electronic states, magnetic ones included. The values in HSE06-D3(BJ), rev-vdW-DF2, RPBE and ωB97M-V are such single points on r²SCAN+rVV10's structures, and not those methods' own minima or saddles. RPBE has no dispersion term, so can put a state that dispersion binds, as it does a large adsorbed molecule, far too high.", "search": "Each changed surface was searched with the potential PET-MAD-S 1.6, learned from r²SCAN without spin, with D3(BJ) added, in 480 to 528 relaxations from random starts, short hot dynamics, ligands placed anew and hops of anions. That potential was shown Mg in place of Co, and Zn for the reacting atom. The lowest forms were then annealed and ranked again by a second learned potential, for further starts. Only forms in which every ligand is whole and bonded to the reacting atom, and no other metal atom has moved by over 1.6 Å, were counted. Those counts include a deeper search, from new starts and with more moves of anions, for the surface with 1 DME on its Co atom and the surface without its Co atom and 2 Cl. The vacancy was also searched without the limit on moves, which gained 0.1 eV at most. More starts were then made from these states' forms and their relatives' (with other ligands, or more or fewer, on this slab or a like one), and most were first relaxed and ranked with a second learned potential. Such a start led DFT to the given form of [the starting surface]. This record's counts and times leave out that ranking, and the starts that weren't kept. Molecules' shapes and spins were searched with the learned potential OrbMol-v2. DFT relaxed the lowest one or few of each, and its own lowest is given. A lower form may exist.", "crystal": "The bulk crystal is CoCl₂ in the space group R-3m, relaxed in r²SCAN+rVV10, with a 7×7×7 mesh of k-points. It starts as a ferromagnet, and its largest moment in μB ends at 2.7 in HSE06-D3(BJ), 2.5 in RPBE, 2.5 in rev-vdW-DF2, 2.6 in r²SCAN+rVV10 and 2.7 in ωB97M-V."}, "known_errors": ["This sort of step hasn't been checked against measurements on surfaces.", "A search with twice the effort and another seed led DFT to a form of one of the changed surfaces over 0.1 eV lower in 11 of 46 repeated cases (by up to 1.33 eV). Those repeats were made without any deeper search. On halides, slabs with 1.5 to 2.1 times the atoms changed 12 cases' energies by 0.076 eV on average (2.1% of their mean size), and by at most 0.22. VASP, on the same structures and where it found the same total moments, changed 26 cases' energies by 0.035 eV on average (1.3% of their mean size), and by at most 0.18. A finer k-mesh changed 24 cases' energies by 0.007 eV on average (0.2% of their mean size), and by at most 0.08.", "With two or more ligands on the atom, one search alone can miss a far lower form. ", "Molecules and crystals passed our check of the changes between like cases, against measured or tabulated enthalpies, which include the vibrations that these energies lack. r²SCAN+rVV10's mean errors, with their shares of the enthalpies' mean size, were 0.17 eV (5%) for 19 sublimations of halides, 0.10 eV (9%) for 13 gaseous dimers and adducts, 0.31 eV (33%) for 9 gas reactions that each exchange two to four F for Cl (half of it from InF₃ alone) and 0.33 eV (35%) for 4 reactions that form gaseous acetylacetonates. In the first two groups its values mostly lie above the enthalpies. On r²SCAN+rVV10's structures the four shares were 4, 8, 50 and 52% in HSE06-D3(BJ); 11, 10, 39 and 46% in rev-vdW-DF2; 43, 42, 41 and 53% in RPBE; 4, 5, 35 and 24% in ωB97M-V.", "Energies are electronic ones, extrapolated to no smearing, with no zero-point, thermal or entropy terms and no spin–orbit coupling. They hold for this slab and coverage, and the slab's size wasn't varied for this case.", "These are differences between minima. No barrier was calculated, nor any decomposition of the ligands, and each gas is the one written molecule, though some would condense or form larger ones."], "values": [{"quantity": "energy to take up the last ligand", "definition": "[the starting surface] + DME → [the surface with 1 DME on its Co atom]", "eV": {"r²SCAN+rVV10": -1.74, "HSE06-D3(BJ)": -1.75, "rev-vdW-DF2": -1.33, "RPBE": -0.25, "ωB97M-V": -2.05}, "agreement": "The 4 methods with dispersion agree on the sign, and span 0.72 eV, or 41% of r²SCAN+rVV10's value. RPBE, without dispersion, has the same sign as r²SCAN+rVV10."}, {"quantity": "energy for the atom to leave with its ligands", "definition": "[the surface with 1 DME on its Co atom] → [the surface without its Co atom and 2 Cl] + CoCl₂(DME)", "eV": {"r²SCAN+rVV10": 1.78, "HSE06-D3(BJ)": 1.72, "rev-vdW-DF2": 1.56, "RPBE": -0.04, "ωB97M-V": 1.88}, "agreement": "The 4 methods with dispersion agree on the sign, and span 0.32 eV, or 18% of r²SCAN+rVV10's value. RPBE, without dispersion, has the opposite sign to r²SCAN+rVV10."}, {"quantity": "energy for the atom to leave as its plain halide", "definition": "[the starting surface] → [the surface without its Co atom and 2 Cl] + CoCl₂", "eV": {"r²SCAN+rVV10": 1.56, "HSE06-D3(BJ)": 1.38, "rev-vdW-DF2": 1.44, "RPBE": 0.37, "ωB97M-V": 1.33}, "agreement": "The 4 methods with dispersion agree on the sign, and span 0.23 eV, or 15% of r²SCAN+rVV10's value. RPBE, without dispersion, has the same sign as r²SCAN+rVV10."}, {"quantity": "energy of the whole removal from this site", "definition": "[the starting surface] + DME → [the surface without its Co atom and 2 Cl] + CoCl₂(DME)", "eV": {"r²SCAN+rVV10": 0.04, "HSE06-D3(BJ)": -0.03, "rev-vdW-DF2": 0.23, "RPBE": -0.29, "ωB97M-V": -0.17}, "agreement": "The 4 methods with dispersion disagree on the sign, and span 0.40 eV. RPBE, without dispersion, has the opposite sign to r²SCAN+rVV10."}, {"quantity": "energy of the whole removal from the bulk crystal", "definition": "[one Co atom's share of the bulk crystal] + DME → CoCl₂(DME)", "eV": {"r²SCAN+rVV10": 0.78, "HSE06-D3(BJ)": 0.94, "rev-vdW-DF2": 0.68, "RPBE": 0.11, "ωB97M-V": 0.87}, "agreement": "The 4 methods with dispersion agree on the sign, and span 0.26 eV, or 33% of r²SCAN+rVV10's value. RPBE, without dispersion, has the same sign as r²SCAN+rVV10."}], "notes": ["With 1 DME, the Co atom has moved 3.9 Å from its place in the rebuilt surface.", "In rev-vdW-DF2 a slab has next to no gap where r²SCAN+rVV10 gives it one, so those values are less sure.", "HSE06-D3(BJ)'s values are less sure, since the program warned of the starting surface, the surface with 1 DME on its Co atom and the surface without its Co atom and 2 Cl (dispersion reference change).", "D3's coefficients for Co switch near these structures, by a step of about 0.05 eV for each such atom, so HSE06-D3(BJ)'s values, and any that build on them, are less sure."], "states": {"about": "All of these are r²SCAN+rVV10's, unless a key names another method. An atom's number is its place in the cell, and a bonded neighbour is any atom within about 1.3 times the sum of the covalent radii. Atoms' moments are Hirshfeld's. A slab's gap and edges are those of the whole thin slab at its k-points, surface states and underside included, so they aren't the material's own. Where a molecule has no bound empty level, its LUMO is a state of its box. The dipole is the whole cell's, and is positive where its positive end is on top. Numbers differ from state to state. Positions are those of the reacting atom, its ligands and their bonded neighbours, or of the atoms around a vacancy, with the vacuum along +z.", "each": [{"state": "the starting surface", "formula": "Co₂₅Cl₅₀", "other_starts_relaxed_by_dft_lie_higher_by_eV": [0.15], "bonded_neighbours_Å": {"Co73": "Cl74 2.19, Cl75 2.19, Cl63 2.30, Cl45 2.39"}, "bonds_that_tie_it_to_the_surface_Å": {"Co73": [2.19, 2.19, 2.3, 2.39]}, "bader_charges_e": {"Co73": 1.1}, "moments_muB": {"cell": 75.0, "Co73": 2.51, "sizes on the other Co": "2.62 to 2.64"}, "gap_eV": {"r²SCAN+rVV10": 1.24, "HSE06-D3(BJ)": 3.71}, "band_edges_from_the_vacuum_eV": {"r²SCAN+rVV10": {"highest_filled": -6.59, "lowest_empty": -5.35}, "HSE06-D3(BJ)": {"highest_filled": -7.79, "lowest_empty": -4.08}}, "dipole_e_Å": -0.15, "positions_Å": "Cl45 9.24 -4.32 13.93; Cl63 7.39 -1.58 14.16; Co73 8.33 -3.00 15.70; Cl74 10.11 -1.91 16.36; Cl75 6.64 -4.23 16.36"}, {"state": "the surface with 1 DME on its Co atom", "formula": "Co₂₅C₄H₁₀O₂Cl₅₀", "other_starts_relaxed_by_dft_lie_higher_by_eV": [0.23, 0.23, 0.34], "bonded_neighbours_Å": {"Co73": "O80 2.00, Cl75 2.21, Cl62 2.22, Cl74 2.27"}, "bonds_that_tie_it_to_the_surface_Å": {"Co73": [2.21, 2.22, 2.27]}, "ligands'_bonds_to_metal_atoms_Å": ["DME: O76–Co19 2.34, O80–Co73 2.00"], "rise_from_its_starting_place_Å": 0.38, "bader_charges_e": {"Co73": 1.2, "O76": -1.12, "O80": -1.14, "sum over the ligands": 0.11}, "moments_muB": {"cell": 75.0, "Co73": 2.59, "sizes on the other Co": "2.61 to 2.64"}, "gap_eV": {"r²SCAN+rVV10": 1.53, "HSE06-D3(BJ)": 3.86}, "band_edges_from_the_vacuum_eV": {"r²SCAN+rVV10": {"highest_filled": -5.53, "lowest_empty": -4.01}, "HSE06-D3(BJ)": {"highest_filled": -6.5, "lowest_empty": -2.64}}, "dipole_e_Å": 0.93, "positions_Å": "Cl62 12.62 0.29 16.35; Co73 10.41 0.25 16.08; Cl74 10.21 0.55 13.84; Cl75 9.50 -1.75 16.34; O76 9.23 4.83 16.09; C77 9.13 5.85 17.10; C78 10.35 3.96 16.30; C79 10.19 2.95 17.42; O80 9.49 1.74 17.04; C81 8.06 1.89 16.93; H82 8.26 6.45 16.84; H83 8.98 5.40 18.08; H84 10.02 6.47 17.10; H85 10.51 3.43 15.35; H86 11.25 4.56 16.50; H87 11.19 2.61 17.71; H88 9.69 3.37 18.29; H89 7.67 0.92 16.63; H90 7.65 2.17 17.90; H91 7.81 2.64 16.17"}, {"state": "DME", "formula": "C₄H₁₀O₂", "bader_charges_e": {"O5": -1.12}}, {"state": "the surface without its Co atom and 2 Cl", "formula": "Co₂₄Cl₄₈", "other_starts_relaxed_by_dft_lie_higher_by_eV": [1.27], "bonded_neighbours_Å": {"Cl62": "Co15 2.32, Co17 2.32", "Cl45": "Co7 2.42, Co17 2.49, Co15 2.49", "Co17": "Cl62 2.32, Cl63 2.32, Cl47 2.35, Cl49 2.49, Cl45 2.49", "Co15": "Cl62 2.32, Cl72 2.32, Cl44 2.35, Cl60 2.49, Cl45 2.49", "Cl72": "Co10 2.32, Co15 2.32", "Co10": "Cl61 2.32, Cl72 2.32, Cl58 2.35, Cl60 2.49, Cl59 2.49"}, "moments_muB": {"cell": 72.0, "sizes on the other Co": "2.62 to 2.64"}, "gap_eV": {"r²SCAN+rVV10": 1.56, "HSE06-D3(BJ)": 3.9}, "dipole_e_Å": 0.01, "positions_Å": "Co10 17.50 11.90 13.64; Co15 14.56 9.95 13.64; Co17 11.62 8.00 13.64; Cl45 14.06 7.51 13.74; Cl62 12.31 10.15 14.15; Cl72 15.25 12.10 14.15"}, {"state": "CoCl₂(DME)", "formula": "CoC₄H₁₀O₂Cl₂", "other_starts_relaxed_by_dft_lie_higher_by_eV": [0.08], "bonded_neighbours_Å": {"Co1": "O8 2.08, O4 2.08, Cl2 2.16, Cl3 2.16"}, "bader_charges_e": {"Co1": 1.21, "Cl2": -0.67, "Cl3": -0.67, "O4": -1.12, "O8": -1.12}, "moments_muB": {"molecule": 3.0, "Co1": 2.6, "Cl2": 0.14, "Cl3": 0.14}, "homo_lumo_gap_eV": {"r²SCAN+rVV10": 1.68, "HSE06-D3(BJ)": 4.25}, "positions_Å": "Co1 9.89 8.01 7.95; Cl2 11.55 8.17 6.57; Cl3 9.51 6.75 9.67; O4 9.38 9.99 8.34; C5 10.43 10.97 8.40; C6 8.32 10.35 7.44; C7 7.35 9.21 7.42; O8 8.06 8.06 6.95; C9 7.27 6.87 6.95; H10 11.15 10.60 9.12; H11 10.91 11.06 7.42; H12 10.01 11.92 8.73; H13 8.74 10.52 6.44; H14 7.84 11.27 7.79; H15 6.96 9.01 8.43; H16 6.52 9.42 6.75; H17 6.96 6.61 7.96; H18 7.90 6.08 6.55; H19 6.40 7.02 6.30"}, {"state": "CoCl₂", "formula": "CoCl₂", "bonded_neighbours_Å": {"Co1": "Cl2 2.06, Cl3 2.06"}, "bader_charges_e": {"Co1": 1.06, "Cl3": -0.53}, "moments_muB": {"molecule": 3.0, "Co1": 2.58, "Cl2": 0.21, "Cl3": 0.21}}]}, "run_times": ["r²SCAN+rVV10 relaxation in our DFT code, with the learned potential PET-MAD choosing the steps, 11 runs (72 to 91 atoms): 349 to 2,393 s each on 16 vCPUs (AMD EPYC, AMD EPYC 9755, Intel Xeon).", "r²SCAN+rVV10 single point in our DFT code, with a search for lower electronic states, 11 runs (72 to 91 atoms): 265 to 1,044 s each on 16 vCPUs (AMD EPYC, AMD EPYC 9755, Intel Xeon).", "search for low forms with the learned potential PET-MAD and D3(BJ), 6 runs (72 to 91 atoms): 703 to 2,586 s each on 16 vCPUs (AMD EPYC, Intel Xeon).", "search for low forms with the learned potential PET-MAD and D3(BJ) (75 atoms): 936 s on 32 vCPUs (AMD EPYC).", "rev-vdW-DF2 single point in our DFT code, with a search for lower electronic states, 4 runs (72 to 91 atoms): 110 to 640 s each on 16 vCPUs (AMD EPYC, AMD EPYC 9755).", "RPBE single point in our DFT code, with a search for lower electronic states, 4 runs (72 to 91 atoms): 76 to 450 s each on 16 vCPUs (AMD EPYC, AMD EPYC 9755, Intel Xeon Platinum 8488C).", "HSE06-D3(BJ) single point in our DFT code, with a search for lower electronic states, 4 runs (72 to 91 atoms): 45 to 47 s each on one H100.", "ωB97M-V single point in our DFT code, with a search for lower electronic states, 3 runs (72 to 91 atoms): 138 to 149 s each on one H100.", "anneals by molecular dynamics, and relaxations with a learned potential, and not DFT, 3 runs (72 to 91 atoms): 70 to 124 s each on one shared H100.", "search for a molecule's low forms with the learned potential OrbMol-v2, 3 runs (3 to 19 atoms): 11 to 70 s each on 8 vCPUs (AMD EPYC, Intel Xeon).", "r²SCAN+rVV10 relaxation of a molecule in our DFT code, with the learned potential OrbMol-v2 choosing the steps, 4 runs (3 to 19 atoms): 22 to 248 s each on 16 vCPUs (AMD EPYC, Intel Xeon).", "r²SCAN+rVV10 single point of a molecule in our DFT code, with a search for lower electronic states, 2 runs (3 to 16 atoms): 47 to 79 s each on 8 vCPUs (AMD EPYC).", "rev-vdW-DF2 single point of a molecule in our DFT code, with a search for lower electronic states, 2 runs (3 to 16 atoms): 30 to 40 s each on 8 vCPUs (AMD EPYC).", "RPBE single point of a molecule in our DFT code, with a search for lower electronic states, 2 runs (3 to 16 atoms): 15 to 25 s each on 8 vCPUs (AMD EPYC).", "HSE06-D3(BJ) single point of a molecule in our DFT code, with a search for lower electronic states, 2 runs (3 to 16 atoms): 13 to 17 s each on one H200.", "ωB97M-V single point of a molecule in our DFT code, with a search for lower electronic states, 2 runs (3 to 16 atoms): 20 to 27 s each on one H200.", "ωB97M-V single point in our DFT code, with a search for lower electronic states (72 atoms): 126 s on one H200.", "r²SCAN+rVV10 single point of a molecule in our DFT code, with a search for lower electronic states, 2 runs (19 atoms): 88 to 213 s each on 16 vCPUs (AMD EPYC 9R45, Intel Xeon).", "rev-vdW-DF2 single point of a molecule in our DFT code, with a search for lower electronic states (19 atoms): 53 s on 16 vCPUs (AMD EPYC).", "RPBE single point of a molecule in our DFT code, with a search for lower electronic states (19 atoms): 45 s on 16 vCPUs (Intel Xeon).", "HSE06-D3(BJ) single point of a molecule in our DFT code, with a search for lower electronic states (19 atoms): 216 s on 16 vCPUs (Intel Xeon).", "ωB97M-V single point of a molecule in our DFT code, with a search for lower electronic states (19 atoms): 361 s on 16 vCPUs (AMD EPYC 9R45).", "r²SCAN+rVV10 single point of the bulk crystal in our DFT code, with a search for lower electronic states (3 atoms): 8 s on 16 vCPUs (AMD EPYC).", "rev-vdW-DF2 single point of the bulk crystal in our DFT code, with a search for lower electronic states (3 atoms): 6 s on 16 vCPUs (AMD EPYC).", "RPBE single point of the bulk crystal in our DFT code, with a search for lower electronic states (3 atoms): 6 s on 16 vCPUs (AMD EPYC).", "HSE06-D3(BJ) single point of the bulk crystal in our DFT code, with a search for lower electronic states (3 atoms): 100 s on 16 vCPUs (AMD EPYC).", "ωB97M-V single point of the bulk crystal in our DFT code, with a search for lower electronic states (3 atoms): 30 s on one H200."]}